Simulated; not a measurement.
{"formula": "YAsP4", "space_group": "P2_1/m", "property": "Bader charges", "method": {"name": "r²SCAN, with Bader's analysis of the density", "program": "our DFT code", "known_error": "In our tests on over 100 crystals, our DFT code's and VASP's mean charges of an element differed by 0.01 e in the median, and by about 0.3 e at most, in perchlorates, where our DFT code's match a calculation with all the electrons."}, "notes": ["Sites are numbered by element in the order of the structure's list, and are given only where an element's atoms differ by 0.05 e or more.", "A Bader charge is not an oxidation state: in a salt it's usually smaller, and in an alloy it also counts how the atoms share the space.", "Our own script averages the atoms' charges, and gives any maximum of the density on a bond between two like atoms of a non-metal or metalloid to those atoms."], "caution": "The crystal's structure or ground state is in some doubt; see the notes after the results.", "structure": {"cell": {"a": 5.004, "b": 9.553, "c": 5.418, "beta": 101.84}, "sites": [["Y", "2e", 0.014, 0.25, 0.1562], ["As", "2e", 0.7368, 0.25, 0.6109], ["P", "4f", 0.2887, 0.0255, 0.9042], ["P", "4f", 0.3827, 0.0886, 0.5481]], "relaxed_in": "r²SCAN", "starting_structure": "a calculated one, made by putting other elements into a structure from the Materials Project or the Crystallography Open Database and relaxing it with the learned potential PET-OMat"}, "values": {"mean_charges_e": {"Y": 1.88, "As": -0.38, "P": -0.37}, "charges_of_unlike_sites_e": {"P1": -0.48, "P2": -0.27}, "mean_basin_volumes_Å3": {"Y": 16.0, "As": 25.5, "P": 21.3}}, "ground_state": {"method": "r²SCAN", "program": "our DFT code", "energy_above_hull_meV_per_atom": 15, "magnetic_order": "none"}, "notes_on_the_results": {"notes": ["The remaining notes are on the crystal's structure and ground state.", "In r²SCAN, a gap as narrow as this crystal's is often half the real one, or less."]}, "run_times": {"this_property": ["Our DFT code, r²SCAN single point with Bader charges (12 atoms, 168 k-points): 20 s on 4 vCPUs (AMD EPYC)."]}}